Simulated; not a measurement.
{"material": "amorphous In₅₇Zn₂₂Sn₁₃Ga₈ oxide", "nominal_atomic_percent": {"Ga": 3.26, "In": 23.22, "O": 59.27, "Sn": 5.3, "Zn": 8.96}, "how_its_cells_were_made": "The learned potential PET-MAD-S 1.6 cooled 6 melts of about 100 atoms (starting temperature 3300 to 3800 K) at 73 to 230 K/ps, with its pressure corrected to DFT's, to 45% of their starting temperature, and then to 300 K in a few ps. VASP, in r²SCAN+rVV10 without spin, then relaxed each glass's atoms and volume at 0 K. Springs kept the hot anions from pairing. So fast a quench leaves more disorder than a real glass has, and the composition may really crystallise or unmix.", "cell": "Number 1 of 6. One cell's values scatter about the glass's.", "atoms_in_the_cell": {"Ga": 3, "In": 23, "O": 58, "Sn": 5, "Zn": 9}, "structure": {"method": "A learned potential's quench, last relaxed in r²SCAN+rVV10 by our DFT code.", "cubic_cell_side_angstrom": 10.761, "positions_angstrom": {"Ga": [[0.68, 2.49, 3.52], [1.82, 9.97, 3.81], [4.62, 6.76, 7.81]], "In": [[4.78, 1.98, 6.36], [8.54, 8.92, 7.41], [0.6, 5.65, 1.91], [6.59, 9.59, 4.94], [0.46, 3.57, 9.71], [2.07, 1.2, 0.61], [0.29, 7.16, 4.81], [3.44, 4.01, 1.86], [5.12, 6.53, 4.26], [8.89, 4.75, 4.02], [1.78, 1.94, 6.49], [9.82, 10.3, 4.51], [3.85, 3.84, 8.92], [6.34, 5.51, 0.69], [5.42, 1.95, 0.12], [2.63, 4.97, 5.32], [6.76, 8.36, 10.19], [9.0, 0.45, 9.89], [9.34, 8.16, 1.96], [5.99, 3.59, 3.65], [3.16, 9.68, 9.52], [9.31, 2.14, 6.82], [7.46, 10.72, 1.94]], "O": [[2.3, 5.33, 0.79], [8.72, 1.46, 2.69], [9.18, 2.85, 4.93], [6.42, 2.69, 5.42], [8.43, 4.24, 7.37], [5.47, 2.37, 8.59], [7.76, 4.47, 10.22], [3.33, 1.18, 5.08], [3.98, 0.54, 10.66], [7.33, 9.86, 8.94], [0.09, 0.65, 6.27], [7.42, 1.59, 0.39], [7.9, 7.0, 0.65], [5.99, 9.49, 1.05], [3.24, 8.35, 0.46], [4.89, 2.41, 2.22], [10.32, 3.71, 2.72], [3.24, 5.84, 8.78], [0.62, 0.65, 3.61], [2.02, 2.51, 2.17], [5.06, 6.64, 2.09], [2.34, 2.83, 9.97], [8.11, 1.65, 8.39], [1.16, 6.0, 6.4], [5.41, 6.83, 10.03], [6.2, 0.44, 3.61], [4.84, 4.04, 0.11], [8.85, 9.73, 0.61], [10.76, 5.5, 8.87], [5.46, 10.71, 6.52], [9.36, 5.99, 5.69], [8.2, 0.03, 5.82], [1.33, 10.37, 10.46], [5.91, 5.41, 7.7], [0.34, 8.83, 3.4], [2.12, 9.27, 5.53], [8.31, 7.07, 8.51], [6.87, 5.42, 4.7], [7.49, 4.19, 2.26], [7.07, 7.94, 6.23], [4.01, 6.49, 6.0], [0.29, 3.02, 7.68], [2.49, 0.17, 7.72], [8.25, 9.28, 3.42], [4.35, 8.59, 8.08], [10.55, 7.3, 0.37], [3.19, 10.21, 2.62], [1.31, 3.34, 4.99], [10.23, 8.71, 6.09], [3.33, 3.41, 6.92], [1.52, 8.41, 8.57], [1.72, 6.07, 3.67], [9.75, 6.44, 3.05], [10.18, 1.98, 0.01], [4.16, 4.58, 3.79], [10.06, 9.88, 8.59], [10.08, 4.6, 0.47], [4.99, 8.59, 3.97]], "Sn": [[0.87, 9.76, 7.2], [8.9, 2.97, 1.28], [7.54, 5.95, 6.68], [4.45, 8.67, 1.99], [9.19, 6.04, 10.06]], "Zn": [[6.54, 0.55, 7.98], [3.77, 9.7, 6.51], [7.74, 1.57, 4.45], [10.4, 4.84, 6.98], [0.26, 8.85, 10.16], [7.13, 3.55, 8.63], [4.28, 0.94, 3.41], [1.53, 6.56, 8.19], [3.5, 6.55, 10.64]]}}, "density": {"method": "The volume that VASP's r²SCAN+rVV10 gave after the learned potential's quench.", "known_error": "It was 4% from the measured density (root mean square) in 45 oxide glasses and dense films.", "g_per_cm3": 6.61}, "thermal_conductivity": {"method": "Calculated by the harmonic theory of Allen and Feldman, in r²SCAN+rVV10 without spin, by our plane-wave PAW DFT code. That relaxed the cell's atoms again at its volume, to 0.003 eV/Å, and found its force constants by perturbation theory, at 500 eV and Γ. They were interpolated to 4×4×4 wavevectors, with the long-ranged forces of the Born charges. A mode's diffusivity sums its couplings to the others by the heat flux, and we gave that sum's delta function a Gaussian's standard deviation of 1 meV, which is four spacings of the lower half of the modes. The modes have Bose–Einstein statistics, and the structure is frozen at every temperature. Anharmonicity, the long free paths of sound waves, any electrons' heat and a film's interfaces are left out.", "known_error": "It usually reads low, and it failed its check on films. For about 55 bulk oxide glasses at room temperature, it gave a median 0.8 of the measured value, and 0.65 to 1.1 for eight in ten. About a quarter of those were measured as diffusivities, which we multiplied by our own heat capacities. For 19 oxide and nitride films the median was 0.8 too, but that range was 0.5 to 1.6, and it predicted the changes between one laboratory's films no better than assuming none. In–Zn and In–Ga–Zn oxides read 0.45 to 0.75, and no oxide of Hf or Zr could be checked. Other temperatures are nearly unchecked, and the cold values can be much lower still, as Si₃N₄'s was at 100 K.", "at_300_k_w_per_m_k": 0.796, "along_x_y_and_z_at_300_k_w_per_m_k": [0.8, 0.803, 0.785], "by_temperature_w_per_m_k": {"100 K": 0.439, "150 K": 0.581, "200 K": 0.68, "250 K": 0.749, "300 K": 0.796, "400 K": 0.853, "500 K": 0.883, "600 K": 0.901}}, "dielectric_response": {"method": "Perturbation theory in r²SCAN+rVV10 by our DFT code, on a shifted 2×2×2 mesh, with the ions' part from the harmonic modes at Γ. One soft mode can dominate that part in a cell.", "known_error": "These weren't themselves checked against measurements. In 356 oxide cells both constants were a median 2% above those of a method in VASP, whose static constant erred by about 25% against measured oxides. That one was 1.6 to 1.8 times too high for five of nine films with much La or Zr, and only 0.4 to 0.6 of the four highest measured constants, those of Nb₂O₅, SrTa₂O₆, LaLuO₃ and a bismuth borate.", "electronic_dielectric_constant": 4.44, "static_dielectric_constant": 15.3, "mean_born_charges_e": {"Ga": 3.07, "In": 3.26, "O": -2.13, "Sn": 4.01, "Zn": 2.16}}, "notes_on_the_results": {"remarks": ["1 of the 6 melts showed Bragg peaks at first, and ended amorphous only when cooled again, faster."]}, "run_times": ["r²SCAN+rVV10 relaxation, perturbation theory with a field and Allen–Feldman sums in our DFT code (98 atoms): 609 s on 16 vCPUs (AMD EPYC)."]}